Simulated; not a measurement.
{"material": "amorphous Pr₀.₇Ta₀.₃O₁.₈ on GaN", "family": "amorphous insulators on GaN and silicon carbide", "design": {"channel": "GaN", "host": "Pr", "guest": "Ta", "share": 0.3, "nitrogen": 0}, "what": "one periodic stack of amorphous Pr₀.₇Ta₀.₃O₁.₈ and GaN(0001), with two interfaces", "formula": "Ga120Pr25Ta11H18N120O74", "method": "Quenched from the melt with the learned potential PET-MAD, and partly relaxed in r²SCAN (our DFT code) with the channel's inner planes held. The barriers use this stack's line-up, HSE06 edges for the channel, and dielectric-dependent PBE0 edges for the vibrating glass. The channel is two mirrored halves, whose backs are capped with hydrogen and face each other across a gap.", "check_against_measurements": {"summary": "Barriers for holes were compared with 18 photoemission values from three groups, mostly of simple oxides on GaN. A change of insulator within one group's values was 0.63 eV off, against 1.03 eV for predicting no change, but among the metal oxides alone it was hardly better than predicting no change. Barriers for electrons failed the same check (1.6 eV off, no better than no change), and oxynitrides, the interface's own dipole and the other properties are unchecked.", "properties": {"barrier for holes": {"bar": "missed, with an error in a change of 0.63 eV, where 0.5 was allowed and predicting no change gives 1.03", "least_change_taken_as_resolved": "0.65 eV"}}, "failed": {"barrier for electrons": "an error in a change of 1.63 eV, against a bar of 0.50 and 1.60 for predicting no change"}}, "known_limit": "Against 12 measured cases on GaN and SiC, ten of this method's conduction edges were within about 0.8 eV, as often high as low. MgO's was about 3 eV too low, and that of an oxide of Al and Ti 1.5 eV too high. So a change in the barrier for electrons between insulators was no better than predicting none. Where our DFT code holds a lanthanide's 4f shell in the core, it uses pslibrary's PAW files with an added f projector. That projector was set by agreement with VASP, so a repeat in VASP isn't wholly independent.", "caveats": ["The learned potential treated Pr as La. DFT has Pr with its 4f shell in the core, so the edges leave out any 4f levels.", "By our own rule, a cell is partly crystallised if its cations' strongest Bragg peak is over half a perfect crystal's. Glassy ones have 0.15 to 0.4 of it, and some lie between.", "The hybrid's gaps of these glasses can miss those of real films by about 2 eV either way. Silica's is 9.9 eV against a measured 8.9 (Afanas'ev and Stesmans, 2000), and MgO's barriers on GaN are 2.3 eV for holes and 0.1 for electrons, against a measured 1.2 and 2.8 (Supardan and colleagues, 2019)."], "quench_ps": 13.8, "partly_crystallised": false, "strongest_bragg_peak_of_the_cations": 0.258, "barriers_ev": {"electrons": 1.693, "holes": 0.597}, "r2scan_gap_at_one_k_point_ev": 2.312, "largest_force_left_ev_angstrom": 0.194, "structure_from_learned_potential": {"lattice_angstrom": [[9.567, 5.524, 0.0], [-9.567, 5.524, 0.0], [0.0, 0.0, 46.959]], "sites_fractional": [["Ga", 0.0016, 0.5029, 0.5972], ["Ga", 0.1693, 0.8379, 0.587], ["Ga", 0.0013, 0.0033, 0.5975], ["Ga", 0.1602, 0.3344, 0.5994], ["Ga", 0.3347, 0.6653, 0.5882], ["Ga", 0.3369, 0.1675, 0.599], ["Ga", 0.5005, 0.5004, 0.5999], ["Ga", 0.6724, 0.8332, 0.5976], ["Ga", 0.4953, 0.9923, 0.5987], ["Ga", 0.6719, 0.3369, 0.5996], ["Ga", 0.8343, 0.6654, 0.5974], ["Ga", 0.8278, 0.1599, 0.5989], ["N", 0.1691, 0.6692, 0.5817], ["N", 0.337, 0.0034, 0.5827], ["N", 0.1698, 0.1705, 0.5852], ["N", 0.3312, 0.4963, 0.5839], ["N", 0.5035, 0.8319, 0.5833], ["N", 0.5028, 0.3351, 0.5851], ["N", 0.6668, 0.6648, 0.5843], ["N", 0.8344, 0.9997, 0.5832], ["N", 0.6616, 0.1624, 0.5855], ["N", 0.836, 0.5006, 0.5834], ["N", 0.0006, 0.8357, 0.5832], ["N", 0.994, 0.3315, 0.5845], ["Ga", 0.1649, 0.6646, 0.5395], ["Ga", 0.3371, 0.004, 0.5409], ["Ga", 0.1674, 0.1673, 0.543], ["Ga", 0.3333, 0.4962, 0.5416], ["Ga", 0.5032, 0.8359, 0.5411], ["Ga", 0.5013, 0.334, 0.5432], ["Ga", 0.666, 0.6659, 0.5426], ["Ga", 0.8335, 0.0007, 0.5421], ["Ga", 0.667, 0.1673, 0.5433], ["Ga", 0.8327, 0.4993, 0.5422], ["Ga", 0.9967, 0.8336, 0.5409], ["Ga", 0.9988, 0.3321, 0.5428], ["N", 0.0, 0.5, 0.5286], ["N", 0.1667, 0.8333, 0.5286], ["N", 0.0, 0.0, 0.5286], ["N", 0.1667, 0.3333, 0.5286], ["N", 0.3333, 0.6667, 0.5286], ["N", 0.3333, 0.1667, 0.5286], ["N", 0.5, 0.5, 0.5286], ["N", 0.6667, 0.8333, 0.5286], ["N", 0.5, 0.0, 0.5286], ["N", 0.6667, 0.3333, 0.5286], ["N", 0.8333, 0.6667, 0.5286], ["N", 0.8333, 0.1667, 0.5286], ["Ga", 0.0, 0.5, 0.4869], ["Ga", 0.1667, 0.8333, 0.4869], ["Ga", 0.0, 0.0, 0.4869], ["Ga", 0.1667, 0.3333, 0.4869], ["Ga", 0.3333, 0.6667, 0.4869], ["Ga", 0.3333, 0.1667, 0.4869], ["Ga", 0.5, 0.5, 0.4869], ["Ga", 0.6667, 0.8333, 0.4869], ["Ga", 0.5, 0.0, 0.4869], ["Ga", 0.6667, 0.3333, 0.4869], ["Ga", 0.8333, 0.6667, 0.4869], ["Ga", 0.8333, 0.1667, 0.4869], ["N", 0.1667, 0.6667, 0.4732], ["N", 0.3333, 1.0, 0.4732], ["N", 0.1667, 0.1667, 0.4732], ["N", 0.3333, 0.5, 0.4732], ["N", 0.5, 0.8333, 0.4732], ["N", 0.5, 0.3333, 0.4732], ["N", 0.6667, 0.6667, 0.4732], ["N", 0.8333, 1.0, 0.4732], ["N", 0.6667, 0.1667, 0.4732], ["N", 0.8333, 0.5, 0.4732], ["N", 0.0, 0.8333, 0.4732], ["N", 1.0, 0.3333, 0.4732], ["Ga", 0.1667, 0.6667, 0.4316], ["Ga", 0.3333, 1.0, 0.4316], ["Ga", 0.1667, 0.1667, 0.4316], ["Ga", 0.3333, 0.5, 0.4316], ["Ga", 0.5, 0.8333, 0.4316], ["Ga", 0.5, 0.3333, 0.4316], ["Ga", 0.6667, 0.6667, 0.4316], ["Ga", 0.8333, 1.0, 0.4316], ["Ga", 0.6667, 0.1667, 0.4316], ["Ga", 0.8333, 0.5, 0.4316], ["Ga", 0.0, 0.8333, 0.4316], ["Ga", 1.0, 0.3333, 0.4316], ["N", 0.0, 0.5, 0.4179], ["N", 0.1667, 0.8333, 0.4179], ["N", 0.0, 0.0, 0.4179], ["N", 0.1667, 0.3333, 0.4179], ["N", 0.3333, 0.6667, 0.4179], ["N", 0.3333, 0.1667, 0.4179], ["N", 0.5, 0.5, 0.4179], ["N", 0.6667, 0.8333, 0.4179], ["N", 0.5, 0.0, 0.4179], ["N", 0.6667, 0.3333, 0.4179], ["N", 0.8333, 0.6667, 0.4179], ["N", 0.8333, 0.1667, 0.4179], ["Ga", 0.0, 0.5, 0.3763], ["Ga", 0.1667, 0.8333, 0.3763], ["Ga", 0.0, 0.0, 0.3763], ["Ga", 0.1667, 0.3333, 0.3763], ["Ga", 0.3333, 0.6667, 0.3763], ["Ga", 0.3333, 0.1667, 0.3763], ["Ga", 0.5, 0.5, 0.3763], ["Ga", 0.6667, 0.8333, 0.3763], ["Ga", 0.5, 0.0, 0.3763], ["Ga", 0.6667, 0.3333, 0.3763], ["Ga", 0.8333, 0.6667, 0.3763], ["Ga", 0.8333, 0.1667, 0.3763], ["N", 0.1667, 0.6667, 0.3626], ["N", 0.3333, 1.0, 0.3626], ["N", 0.1667, 0.1667, 0.3626], ["N", 0.3333, 0.5, 0.3626], ["N", 0.5, 0.8333, 0.3626], ["N", 0.5, 0.3333, 0.3626], ["N", 0.6667, 0.6667, 0.3626], ["N", 0.8333, 1.0, 0.3626], ["N", 0.6667, 0.1667, 0.3626], ["N", 0.8333, 0.5, 0.3626], ["N", 0.0, 0.8333, 0.3626], ["N", 1.0, 0.3333, 0.3626], ["H", 0.3333, 1.0, 0.3409], ["H", 0.1667, 0.1667, 0.3409], ["H", 0.3333, 0.5, 0.3409], ["H", 0.5, 0.8333, 0.3409], ["H", 0.6667, 0.6667, 0.3409], ["H", 0.6667, 0.1667, 0.3409], ["H", 0.8333, 0.5, 0.3409], ["H", 0.0, 0.8333, 0.3409], ["H", 1.0, 0.3333, 0.3409], ["Ga", 0.9984, 0.4988, 0.9987], ["Ga", 0.1666, 0.8334, 0.0014], ["Ga", 0.0011, 0.9988, 0.0017], ["Ga", 0.1602, 0.3268, 1.0], ["Ga", 0.3339, 0.6639, 0.9985], ["Ga", 0.3371, 0.1624, 0.0015], ["Ga", 0.5005, 0.5015, 0.9995], ["Ga", 0.6677, 0.8356, 0.0014], ["Ga", 0.4981, 0.9994, 0.9988], ["Ga", 0.6684, 0.3396, 0.0003], ["Ga", 0.8328, 0.6667, 0.0016], ["Ga", 0.829, 0.1632, 0.0029], ["N", 0.1684, 0.6651, 0.0125], ["N", 0.3345, 0.9968, 0.0151], ["N", 0.1698, 0.1661, 0.0137], ["N", 0.3297, 0.495, 0.0122], ["N", 0.498, 0.8327, 0.0129], ["N", 0.5005, 0.3363, 0.0135], ["N", 0.6642, 0.6667, 0.0139], ["N", 0.8333, 0.9986, 0.0149], ["N", 0.6633, 0.1684, 0.0129], ["N", 0.8351, 0.5014, 0.0142], ["N", 0.9993, 0.8321, 0.0144], ["N", 0.9976, 0.3309, 0.0138], ["Ga", 0.1671, 0.6662, 0.0547], ["Ga", 0.3338, 0.9994, 0.0559], ["Ga", 0.1674, 0.167, 0.0555], ["Ga", 0.333, 0.4995, 0.0548], ["Ga", 0.4991, 0.8333, 0.0549], ["Ga", 0.5003, 0.3342, 0.0553], ["Ga", 0.6662, 0.6664, 0.0556], ["Ga", 0.8333, 0.9994, 0.0562], ["Ga", 0.6653, 0.1668, 0.0552], ["Ga", 0.8341, 0.5001, 0.0555], ["Ga", 0.0001, 0.8331, 0.0558], ["Ga", 0.0003, 0.3338, 0.0554], ["N", 0.0, 0.5, 0.0689], ["N", 0.1667, 0.8333, 0.0689], ["N", 0.0, 0.0, 0.0689], ["N", 0.1667, 0.3333, 0.0689], ["N", 0.3333, 0.6667, 0.0689], ["N", 0.3333, 0.1667, 0.0689], ["N", 0.5, 0.5, 0.0689], ["N", 0.6667, 0.8333, 0.0689], ["N", 0.5, 0.0, 0.0689], ["N", 0.6667, 0.3333, 0.0689], ["N", 0.8333, 0.6667, 0.0689], ["N", 0.8333, 0.1667, 0.0689], ["Ga", 0.0, 0.5, 0.1106], ["Ga", 0.1667, 0.8333, 0.1106], ["Ga", 0.0, 0.0, 0.1106], ["Ga", 0.1667, 0.3333, 0.1106], ["Ga", 0.3333, 0.6667, 0.1106], ["Ga", 0.3333, 0.1667, 0.1106], ["Ga", 0.5, 0.5, 0.1106], ["Ga", 0.6667, 0.8333, 0.1106], ["Ga", 0.5, 0.0, 0.1106], ["Ga", 0.6667, 0.3333, 0.1106], ["Ga", 0.8333, 0.6667, 0.1106], ["Ga", 0.8333, 0.1667, 0.1106], ["N", 0.1667, 0.6667, 0.1242], ["N", 0.3333, 1.0, 0.1242], ["N", 0.1667, 0.1667, 0.1242], ["N", 0.3333, 0.5, 0.1242], ["N", 0.5, 0.8333, 0.1242], ["N", 0.5, 0.3333, 0.1242], ["N", 0.6667, 0.6667, 0.1242], ["N", 0.8333, 1.0, 0.1242], ["N", 0.6667, 0.1667, 0.1242], ["N", 0.8333, 0.5, 0.1242], ["N", 0.0, 0.8333, 0.1242], ["N", 1.0, 0.3333, 0.1242], ["Ga", 0.1667, 0.6667, 0.1659], ["Ga", 0.3333, 1.0, 0.1659], ["Ga", 0.1667, 0.1667, 0.1659], ["Ga", 0.3333, 0.5, 0.1659], ["Ga", 0.5, 0.8333, 0.1659], ["Ga", 0.5, 0.3333, 0.1659], ["Ga", 0.6667, 0.6667, 0.1659], ["Ga", 0.8333, 1.0, 0.1659], ["Ga", 0.6667, 0.1667, 0.1659], ["Ga", 0.8333, 0.5, 0.1659], ["Ga", 0.0, 0.8333, 0.1659], ["Ga", 1.0, 0.3333, 0.1659], ["N", 0.0, 0.5, 0.1796], ["N", 0.1667, 0.8333, 0.1796], ["N", 0.0, 0.0, 0.1796], ["N", 0.1667, 0.3333, 0.1796], ["N", 0.3333, 0.6667, 0.1796], ["N", 0.3333, 0.1667, 0.1796], ["N", 0.5, 0.5, 0.1796], ["N", 0.6667, 0.8333, 0.1796], ["N", 0.5, 0.0, 0.1796], ["N", 0.6667, 0.3333, 0.1796], ["N", 0.8333, 0.6667, 0.1796], ["N", 0.8333, 0.1667, 0.1796], ["Ga", 0.0, 0.5, 0.2212], ["Ga", 0.1667, 0.8333, 0.2212], ["Ga", 0.0, 0.0, 0.2212], ["Ga", 0.1667, 0.3333, 0.2212], ["Ga", 0.3333, 0.6667, 0.2212], ["Ga", 0.3333, 0.1667, 0.2212], ["Ga", 0.5, 0.5, 0.2212], ["Ga", 0.6667, 0.8333, 0.2212], ["Ga", 0.5, 0.0, 0.2212], ["Ga", 0.6667, 0.3333, 0.2212], ["Ga", 0.8333, 0.6667, 0.2212], ["Ga", 0.8333, 0.1667, 0.2212], ["N", 0.1667, 0.6667, 0.2349], ["N", 0.3333, 1.0, 0.2349], ["N", 0.1667, 0.1667, 0.2349], ["N", 0.3333, 0.5, 0.2349], ["N", 0.5, 0.8333, 0.2349], ["N", 0.5, 0.3333, 0.2349], ["N", 0.6667, 0.6667, 0.2349], ["N", 0.8333, 1.0, 0.2349], ["N", 0.6667, 0.1667, 0.2349], ["N", 0.8333, 0.5, 0.2349], ["N", 0.0, 0.8333, 0.2349], ["N", 1.0, 0.3333, 0.2349], ["H", 0.3333, 1.0, 0.2566], ["H", 0.1667, 0.1667, 0.2566], ["H", 0.3333, 0.5, 0.2566], ["H", 0.5, 0.8333, 0.2566], ["H", 0.6667, 0.6667, 0.2566], ["H", 0.6667, 0.1667, 0.2566], ["H", 0.8333, 0.5, 0.2566], ["H", 0.0, 0.8333, 0.2566], ["H", 1.0, 0.3333, 0.2566], ["O", 0.6658, 0.953, 0.6878], ["O", 0.999, 0.4904, 0.9606], ["Pr", 0.2894, 0.5974, 0.7267], ["Pr", 0.2935, 0.2979, 0.6643], ["O", 0.3451, 0.1507, 0.6377], ["Pr", 0.3817, 0.8716, 0.8745], ["O", 0.555, 0.3722, 0.9113], ["Ta", 0.9819, 0.9299, 0.7825], ["O", 0.9475, 0.9285, 0.828], ["O", 0.2444, 0.8106, 0.9146], ["O", 0.7981, 0.024, 0.739], ["Ta", 0.8449, 0.9813, 0.6616], ["O", 0.9401, 0.6703, 0.8201], ["O", 0.8194, 0.1349, 0.6381], ["O", 0.372, 0.8632, 0.7984], ["O", 0.8083, 0.1301, 0.963], ["O", 0.4813, 0.6238, 0.6993], ["O", 0.7515, 0.2312, 0.7067], ["O", 0.8912, 0.1409, 0.8604], ["Pr", 0.9567, 0.3473, 0.6654], ["O", 0.7547, 0.0916, 0.8085], ["O", 0.2164, 0.0508, 0.9179], ["O", 0.4919, 0.0053, 0.959], ["O", 0.6212, 0.9615, 0.8578], ["O", 0.4676, 0.0691, 0.9049], ["Pr", 0.6857, 0.5467, 0.669], ["O", 0.4714, 0.3633, 0.7887], ["Pr", 0.1233, 0.3424, 0.8589], ["Pr", 0.1512, 0.6614, 0.8015], ["Ta", 0.9565, 0.1453, 0.941], ["O", 0.363, 0.1515, 0.9632], ["O", 0.6645, 0.4802, 0.8463], ["O", 0.1348, 0.905, 0.7978], ["Pr", 0.4548, 0.3369, 0.7357], ["O", 0.45, 0.9402, 0.6361], ["O", 0.9457, 0.3293, 0.7642], ["O", 0.9859, 0.9941, 0.6364], ["Pr", 0.2383, 0.8991, 0.7306], ["Pr", 0.5828, 0.8773, 0.7888], ["O", 0.3479, 0.1027, 0.7528], ["O", 0.7262, 0.2723, 0.8783], ["O", 0.2455, 0.3924, 0.9009], ["Ta", 0.08, 0.8698, 0.8418], ["O", 0.6688, 0.6704, 0.9162], ["Pr", 0.4696, 0.7704, 0.6647], ["Pr", 0.6895, 0.2128, 0.9286], ["O", 0.2481, 0.2524, 0.7116], ["O", 0.1674, 0.7567, 0.8479], ["Pr", 0.1391, 0.5269, 0.9253], ["Ta", 0.7326, 0.1579, 0.8483], ["Pr", 0.9927, 0.8413, 0.929], ["Ta", 0.5318, 0.703, 0.938], ["Ta", 0.7924, 0.2608, 0.7867], ["O", 0.8501, 0.5583, 0.9134], ["Pr", 0.895, 0.4909, 0.7314], ["Pr", 0.7055, 0.5659, 0.801], ["Pr", 0.3794, 0.0906, 0.7993], ["O", 0.134, 0.6707, 0.751], ["Ta", 0.3542, 0.448, 0.8008], ["O", 0.6957, 0.3497, 0.6385], ["Pr", 0.0666, 0.7284, 0.6594], ["O", 0.0506, 0.1157, 0.7795], ["O", 0.514, 0.5176, 0.9581], ["O", 0.5101, 0.3267, 0.6866], ["O", 0.1502, 0.3523, 0.6378], ["O", 0.5226, 0.836, 0.7418], ["O", 0.2536, 0.7471, 0.6903], ["O", 0.5629, 0.1586, 0.8325], ["O", 0.1718, 0.861, 0.9626], ["O", 0.9935, 0.0078, 0.9627], ["O", 0.2129, 0.4898, 0.8146], ["Pr", 0.5391, 0.1537, 0.6644], ["O", 0.5109, 0.6255, 0.804], ["O", 0.9681, 0.8116, 0.8758], ["O", 0.6765, 0.843, 0.6367], ["O", 0.705, 0.5552, 0.7287], ["O", 0.4896, 0.5056, 0.6386], ["O", 0.6777, 0.372, 0.9608], ["O", 0.9642, 0.1379, 0.6842], ["O", 0.9362, 0.268, 0.9168], ["O", 0.3211, 0.3347, 0.8348], ["O", 0.7521, 0.4028, 0.7765], ["O", 0.2553, 0.0311, 0.8485], ["O", 0.6336, 0.1198, 0.7634], ["Pr", 0.716, 0.7755, 0.7269], ["Pr", 0.0425, 0.2094, 0.7333], ["O", 0.781, 0.8081, 0.7802], ["O", 0.0765, 0.5037, 0.8768], ["O", 0.0755, 0.4222, 0.7098], ["O", 0.3563, 0.6447, 0.9586], ["O", 0.6556, 0.8403, 0.9615], ["Pr", 0.8922, 0.5314, 0.8641], ["Pr", 0.4897, 0.2848, 0.8635], ["Pr", 0.3257, 0.2961, 0.9327], ["O", 0.8202, 0.6689, 0.9625], ["O", 0.9102, 0.5557, 0.6855], ["O", 0.8323, 0.8282, 0.6834], ["O", 0.8579, 0.3411, 0.8254], ["O", 0.9119, 0.007, 0.9116], ["Pr", 0.8031, 0.9062, 0.8694], ["O", 0.0097, 0.8872, 0.7448], ["O", 0.8616, 0.673, 0.6354], ["O", 0.1298, 0.2943, 0.9591], ["Ta", 0.6486, 0.0499, 0.7235], ["Ta", 0.3283, 0.9845, 0.9369], ["Ta", 0.696, 0.5247, 0.9351], ["O", 0.4897, 0.7707, 0.906], ["O", 0.054, 0.5506, 0.6345], ["O", 0.2984, 0.4326, 0.7611], ["O", 0.471, 0.0208, 0.709]]}, "structure_after_r2scan": {"lattice_angstrom": [[9.567, 5.524, 0.0], [-9.567, 5.524, 0.0], [0.0, 0.0, 46.959]], "sites_fractional": [["Ga", 0.0015, 0.5068, 0.5983], ["Ga", 0.1693, 0.8367, 0.5888], ["Ga", 0.0011, 0.0014, 0.5972], ["Ga", 0.1593, 0.3365, 0.5997], ["Ga", 0.3353, 0.6656, 0.59], ["Ga", 0.3332, 0.1682, 0.5995], ["Ga", 0.4989, 0.4968, 0.6], ["Ga", 0.6706, 0.8325, 0.5995], ["Ga", 0.4967, 0.9944, 0.5985], ["Ga", 0.6735, 0.3354, 0.5997], ["Ga", 0.8307, 0.6636, 0.5982], ["Ga", 0.8294, 0.1595, 0.5994], ["N", 0.17, 0.669, 0.582], ["N", 0.3355, 0.0038, 0.5831], ["N", 0.1674, 0.1713, 0.585], ["N", 0.3313, 0.4967, 0.584], ["N", 0.5035, 0.8323, 0.5837], ["N", 0.5028, 0.3321, 0.5851], ["N", 0.664, 0.6645, 0.5846], ["N", 0.8333, 0.9976, 0.5835], ["N", 0.6639, 0.1622, 0.5851], ["N", 0.8349, 0.5008, 0.5835], ["N", 0.9998, 0.8329, 0.5834], ["N", 0.9933, 0.334, 0.5848], ["Ga", 0.1654, 0.6649, 0.5402], ["Ga", 0.3365, 0.0037, 0.5415], ["Ga", 0.1672, 0.1678, 0.5432], ["Ga", 0.3334, 0.4968, 0.542], ["Ga", 0.5032, 0.8355, 0.5418], ["Ga", 0.5013, 0.3335, 0.5435], ["Ga", 0.6657, 0.6663, 0.5432], ["Ga", 0.8329, 0.0002, 0.5426], ["Ga", 0.6674, 0.1673, 0.5434], ["Ga", 0.8327, 0.4994, 0.5426], ["Ga", 0.9971, 0.8331, 0.5415], ["Ga", 0.9984, 0.3326, 0.5432], ["N", 0.0, 0.5, 0.5286], ["N", 0.1667, 0.8333, 0.5286], ["N", 0.0, 0.0, 0.5286], ["N", 0.1667, 0.3333, 0.5286], ["N", 0.3333, 0.6667, 0.5286], ["N", 0.3333, 0.1667, 0.5286], ["N", 0.5, 0.5, 0.5286], ["N", 0.6667, 0.8333, 0.5286], ["N", 0.5, 0.0, 0.5286], ["N", 0.6667, 0.3333, 0.5286], ["N", 0.8333, 0.6667, 0.5286], ["N", 0.8333, 0.1667, 0.5286], ["Ga", 0.0, 0.5, 0.4869], ["Ga", 0.1667, 0.8333, 0.4869], ["Ga", 0.0, 0.0, 0.4869], ["Ga", 0.1667, 0.3333, 0.4869], ["Ga", 0.3333, 0.6667, 0.4869], ["Ga", 0.3333, 0.1667, 0.4869], ["Ga", 0.5, 0.5, 0.4869], ["Ga", 0.6667, 0.8333, 0.4869], ["Ga", 0.5, 0.0, 0.4869], ["Ga", 0.6667, 0.3333, 0.4869], ["Ga", 0.8333, 0.6667, 0.4869], ["Ga", 0.8333, 0.1667, 0.4869], ["N", 0.1667, 0.6667, 0.4732], ["N", 0.3333, 1.0, 0.4732], ["N", 0.1667, 0.1667, 0.4732], ["N", 0.3333, 0.5, 0.4732], ["N", 0.5, 0.8333, 0.4732], ["N", 0.5, 0.3333, 0.4732], ["N", 0.6667, 0.6667, 0.4732], ["N", 0.8333, 1.0, 0.4732], ["N", 0.6667, 0.1667, 0.4732], ["N", 0.8333, 0.5, 0.4732], ["N", 0.0, 0.8333, 0.4732], ["N", 1.0, 0.3333, 0.4732], ["Ga", 0.1667, 0.6667, 0.4316], ["Ga", 0.3333, 1.0, 0.4316], ["Ga", 0.1667, 0.1667, 0.4316], ["Ga", 0.3333, 0.5, 0.4316], ["Ga", 0.5, 0.8333, 0.4316], ["Ga", 0.5, 0.3333, 0.4316], ["Ga", 0.6667, 0.6667, 0.4316], ["Ga", 0.8333, 1.0, 0.4316], ["Ga", 0.6667, 0.1667, 0.4316], ["Ga", 0.8333, 0.5, 0.4316], ["Ga", 0.0, 0.8333, 0.4316], ["Ga", 1.0, 0.3333, 0.4316], ["N", 0.0, 0.5, 0.4179], ["N", 0.1667, 0.8333, 0.4179], ["N", 0.0, 0.0, 0.4179], ["N", 0.1667, 0.3333, 0.4179], ["N", 0.3333, 0.6667, 0.4179], ["N", 0.3333, 0.1667, 0.4179], ["N", 0.5, 0.5, 0.4179], ["N", 0.6667, 0.8333, 0.4179], ["N", 0.5, 0.0, 0.4179], ["N", 0.6667, 0.3333, 0.4179], ["N", 0.8333, 0.6667, 0.4179], ["N", 0.8333, 0.1667, 0.4179], ["Ga", 0.0, 0.5, 0.3763], ["Ga", 0.1667, 0.8333, 0.3763], ["Ga", 0.0, 0.0, 0.3763], ["Ga", 0.1667, 0.3333, 0.3763], ["Ga", 0.3333, 0.6667, 0.3763], ["Ga", 0.3333, 0.1667, 0.3763], ["Ga", 0.5, 0.5, 0.3763], ["Ga", 0.6667, 0.8333, 0.3763], ["Ga", 0.5, 0.0, 0.3763], ["Ga", 0.6667, 0.3333, 0.3763], ["Ga", 0.8333, 0.6667, 0.3763], ["Ga", 0.8333, 0.1667, 0.3763], ["N", 0.1667, 0.6667, 0.3626], ["N", 0.3333, 1.0, 0.3626], ["N", 0.1667, 0.1667, 0.3626], ["N", 0.3333, 0.5, 0.3626], ["N", 0.5, 0.8333, 0.3626], ["N", 0.5, 0.3333, 0.3626], ["N", 0.6667, 0.6667, 0.3626], ["N", 0.8333, 1.0, 0.3626], ["N", 0.6667, 0.1667, 0.3626], ["N", 0.8333, 0.5, 0.3626], ["N", 0.0, 0.8333, 0.3626], ["N", 1.0, 0.3333, 0.3626], ["H", 0.3333, 1.0, 0.3409], ["H", 0.1667, 0.1667, 0.3409], ["H", 0.3333, 0.5, 0.3409], ["H", 0.5, 0.8333, 0.3409], ["H", 0.6667, 0.6667, 0.3409], ["H", 0.6667, 0.1667, 0.3409], ["H", 0.8333, 0.5, 0.3409], ["H", 0.0, 0.8333, 0.3409], ["H", 1.0, 0.3333, 0.3409], ["Ga", 0.9998, 0.5003, 0.9979], ["Ga", 0.1675, 0.836, 0.0008], ["Ga", 0.0007, 0.9993, 0.0006], ["Ga", 0.1618, 0.3275, 0.9997], ["Ga", 0.3336, 0.6647, 0.9991], ["Ga", 0.3374, 0.1639, 0.0015], ["Ga", 0.501, 0.502, 0.9996], ["Ga", 0.6675, 0.8368, 0.0007], ["Ga", 0.4993, 0.0014, 0.9989], ["Ga", 0.67, 0.3416, 0.9996], ["Ga", 0.8344, 0.6688, 0.001], ["Ga", 0.8309, 0.1646, 0.0017], ["N", 0.1687, 0.6674, 0.0126], ["N", 0.3355, 0.9983, 0.0151], ["N", 0.1692, 0.1658, 0.0137], ["N", 0.3306, 0.4956, 0.0127], ["N", 0.4987, 0.8341, 0.0131], ["N", 0.5024, 0.3375, 0.0135], ["N", 0.6653, 0.6683, 0.0136], ["N", 0.8331, 0.9995, 0.0145], ["N", 0.6659, 0.1705, 0.0127], ["N", 0.8363, 0.5032, 0.014], ["N", 0.0001, 0.8339, 0.0143], ["N", 0.9989, 0.3317, 0.0135], ["Ga", 0.1669, 0.6666, 0.0545], ["Ga", 0.3338, 0.9994, 0.0557], ["Ga", 0.1671, 0.1668, 0.0552], ["Ga", 0.3329, 0.4992, 0.0548], ["Ga", 0.4993, 0.8336, 0.0548], ["Ga", 0.5007, 0.3344, 0.0551], ["Ga", 0.6664, 0.6668, 0.0552], ["Ga", 0.8333, 0.9996, 0.0557], ["Ga", 0.6659, 0.1672, 0.0548], ["Ga", 0.8342, 0.5004, 0.0551], ["Ga", 0.0001, 0.8334, 0.0555], ["Ga", 0.0003, 0.3338, 0.055], ["N", 0.0, 0.5, 0.0689], ["N", 0.1667, 0.8333, 0.0689], ["N", 0.0, 0.0, 0.0689], ["N", 0.1667, 0.3333, 0.0689], ["N", 0.3333, 0.6667, 0.0689], ["N", 0.3333, 0.1667, 0.0689], ["N", 0.5, 0.5, 0.0689], ["N", 0.6667, 0.8333, 0.0689], ["N", 0.5, 0.0, 0.0689], ["N", 0.6667, 0.3333, 0.0689], ["N", 0.8333, 0.6667, 0.0689], ["N", 0.8333, 0.1667, 0.0689], ["Ga", 0.0, 0.5, 0.1106], ["Ga", 0.1667, 0.8333, 0.1106], ["Ga", 0.0, 0.0, 0.1106], ["Ga", 0.1667, 0.3333, 0.1106], ["Ga", 0.3333, 0.6667, 0.1106], ["Ga", 0.3333, 0.1667, 0.1106], ["Ga", 0.5, 0.5, 0.1106], ["Ga", 0.6667, 0.8333, 0.1106], ["Ga", 0.5, 0.0, 0.1106], ["Ga", 0.6667, 0.3333, 0.1106], ["Ga", 0.8333, 0.6667, 0.1106], ["Ga", 0.8333, 0.1667, 0.1106], ["N", 0.1667, 0.6667, 0.1242], ["N", 0.3333, 1.0, 0.1242], ["N", 0.1667, 0.1667, 0.1242], ["N", 0.3333, 0.5, 0.1242], ["N", 0.5, 0.8333, 0.1242], ["N", 0.5, 0.3333, 0.1242], ["N", 0.6667, 0.6667, 0.1242], ["N", 0.8333, 1.0, 0.1242], ["N", 0.6667, 0.1667, 0.1242], ["N", 0.8333, 0.5, 0.1242], ["N", 0.0, 0.8333, 0.1242], ["N", 1.0, 0.3333, 0.1242], ["Ga", 0.1667, 0.6667, 0.1659], ["Ga", 0.3333, 1.0, 0.1659], ["Ga", 0.1667, 0.1667, 0.1659], ["Ga", 0.3333, 0.5, 0.1659], ["Ga", 0.5, 0.8333, 0.1659], ["Ga", 0.5, 0.3333, 0.1659], ["Ga", 0.6667, 0.6667, 0.1659], ["Ga", 0.8333, 1.0, 0.1659], ["Ga", 0.6667, 0.1667, 0.1659], ["Ga", 0.8333, 0.5, 0.1659], ["Ga", 0.0, 0.8333, 0.1659], ["Ga", 1.0, 0.3333, 0.1659], ["N", 0.0, 0.5, 0.1796], ["N", 0.1667, 0.8333, 0.1796], ["N", 0.0, 0.0, 0.1796], ["N", 0.1667, 0.3333, 0.1796], ["N", 0.3333, 0.6667, 0.1796], ["N", 0.3333, 0.1667, 0.1796], ["N", 0.5, 0.5, 0.1796], ["N", 0.6667, 0.8333, 0.1796], ["N", 0.5, 0.0, 0.1796], ["N", 0.6667, 0.3333, 0.1796], ["N", 0.8333, 0.6667, 0.1796], ["N", 0.8333, 0.1667, 0.1796], ["Ga", 0.0, 0.5, 0.2212], ["Ga", 0.1667, 0.8333, 0.2212], ["Ga", 0.0, 0.0, 0.2212], ["Ga", 0.1667, 0.3333, 0.2212], ["Ga", 0.3333, 0.6667, 0.2212], ["Ga", 0.3333, 0.1667, 0.2212], ["Ga", 0.5, 0.5, 0.2212], ["Ga", 0.6667, 0.8333, 0.2212], ["Ga", 0.5, 0.0, 0.2212], ["Ga", 0.6667, 0.3333, 0.2212], ["Ga", 0.8333, 0.6667, 0.2212], ["Ga", 0.8333, 0.1667, 0.2212], ["N", 0.1667, 0.6667, 0.2349], ["N", 0.3333, 1.0, 0.2349], ["N", 0.1667, 0.1667, 0.2349], ["N", 0.3333, 0.5, 0.2349], ["N", 0.5, 0.8333, 0.2349], ["N", 0.5, 0.3333, 0.2349], ["N", 0.6667, 0.6667, 0.2349], ["N", 0.8333, 1.0, 0.2349], ["N", 0.6667, 0.1667, 0.2349], ["N", 0.8333, 0.5, 0.2349], ["N", 0.0, 0.8333, 0.2349], ["N", 1.0, 0.3333, 0.2349], ["H", 0.3333, 1.0, 0.2566], ["H", 0.1667, 0.1667, 0.2566], ["H", 0.3333, 0.5, 0.2566], ["H", 0.5, 0.8333, 0.2566], ["H", 0.6667, 0.6667, 0.2566], ["H", 0.6667, 0.1667, 0.2566], ["H", 0.8333, 0.5, 0.2566], ["H", 0.0, 0.8333, 0.2566], ["H", 1.0, 0.3333, 0.2566], ["O", 0.6995, 0.9627, 0.6902], ["O", 0.0021, 0.4921, 0.9602], ["Pr", 0.2915, 0.5677, 0.7251], ["Pr", 0.2807, 0.3044, 0.666], ["O", 0.3269, 0.1505, 0.6383], ["Pr", 0.4061, 0.8796, 0.877], ["O", 0.5625, 0.3773, 0.9109], ["Ta", 0.0009, 0.9153, 0.7767], ["O", 0.9619, 0.9268, 0.822], ["O", 0.248, 0.8193, 0.9151], ["O", 0.7869, 0.0119, 0.7433], ["Ta", 0.8515, 0.9787, 0.6614], ["O", 0.9679, 0.6739, 0.8199], ["O", 0.8294, 0.1346, 0.6383], ["O", 0.3882, 0.8736, 0.788], ["O", 0.8155, 0.1357, 0.9618], ["O", 0.4976, 0.6347, 0.6951], ["O", 0.7808, 0.2362, 0.7084], ["O", 0.9179, 0.1674, 0.8558], ["Pr", 0.9454, 0.3554, 0.6641], ["O", 0.745, 0.0916, 0.8084], ["O", 0.2276, 0.0638, 0.9171], ["O", 0.4963, 0.0132, 0.9595], ["O", 0.6498, 0.9795, 0.8635], ["O", 0.4792, 0.0761, 0.9059], ["Pr", 0.6659, 0.5479, 0.6714], ["O", 0.4828, 0.3707, 0.7937], ["Pr", 0.146, 0.3688, 0.8603], ["Pr", 0.1745, 0.6708, 0.8019], ["Ta", 0.9668, 0.1536, 0.9397], ["O", 0.3637, 0.1564, 0.9635], ["O", 0.6842, 0.4943, 0.8452], ["O", 0.1591, 0.91, 0.7957], ["Pr", 0.4562, 0.3515, 0.7384], ["O", 0.454, 0.9531, 0.6358], ["O", 0.9546, 0.3271, 0.7651], ["O", 0.9878, 0.9827, 0.6358], ["Pr", 0.2896, 0.8838, 0.7366], ["Pr", 0.6029, 0.8828, 0.7842], ["O", 0.368, 0.1165, 0.7504], ["O", 0.7435, 0.288, 0.8785], ["O", 0.2504, 0.412, 0.9044], ["Ta", 0.108, 0.8922, 0.8391], ["O", 0.6658, 0.6707, 0.9169], ["Pr", 0.4729, 0.816, 0.6723], ["Pr", 0.7006, 0.2213, 0.9284], ["O", 0.2572, 0.3309, 0.7152], ["O", 0.2264, 0.8104, 0.8441], ["Pr", 0.1543, 0.549, 0.9245], ["Ta", 0.7426, 0.1695, 0.8489], ["Pr", 0.0009, 0.8498, 0.9273], ["Ta", 0.5249, 0.6951, 0.9385], ["Ta", 0.7974, 0.2658, 0.7861], ["O", 0.8612, 0.5786, 0.9124], ["Pr", 0.922, 0.5083, 0.7325], ["Pr", 0.7311, 0.5761, 0.8001], ["Pr", 0.3965, 0.0951, 0.7975], ["O", 0.1517, 0.6458, 0.7527], ["Ta", 0.3954, 0.4831, 0.8059], ["O", 0.7012, 0.3374, 0.6384], ["Pr", 0.0383, 0.7317, 0.6639], ["O", 0.0665, 0.0961, 0.7676], ["O", 0.5128, 0.5157, 0.9585], ["O", 0.4902, 0.3233, 0.6885], ["O", 0.1467, 0.3612, 0.6376], ["O", 0.5128, 0.8383, 0.7369], ["O", 0.2464, 0.755, 0.6921], ["O", 0.5618, 0.1503, 0.8356], ["O", 0.1734, 0.8684, 0.9624], ["O", 0.9865, 0.0043, 0.962], ["O", 0.237, 0.5057, 0.8163], ["Pr", 0.5188, 0.1638, 0.663], ["O", 0.5538, 0.6585, 0.8104], ["O", 0.994, 0.8294, 0.8733], ["O", 0.6748, 0.8447, 0.6385], ["O", 0.6862, 0.5523, 0.7285], ["O", 0.4785, 0.4808, 0.6382], ["O", 0.6838, 0.3774, 0.9602], ["O", 0.9879, 0.1391, 0.6822], ["O", 0.9444, 0.2764, 0.9161], ["O", 0.3573, 0.3815, 0.8421], ["O", 0.7623, 0.4093, 0.774], ["O", 0.2595, 0.0725, 0.8439], ["O", 0.6372, 0.1253, 0.7618], ["Pr", 0.7098, 0.7727, 0.7243], ["Pr", 0.0205, 0.2096, 0.7298], ["O", 0.7976, 0.7996, 0.7748], ["O", 0.1016, 0.5367, 0.8754], ["O", 0.0642, 0.4287, 0.708], ["O", 0.3518, 0.6423, 0.96], ["O", 0.6479, 0.8384, 0.9611], ["Pr", 0.902, 0.5447, 0.8637], ["Pr", 0.5025, 0.2987, 0.8622], ["Pr", 0.3358, 0.3034, 0.9316], ["O", 0.8257, 0.6754, 0.962], ["O", 0.8869, 0.543, 0.6862], ["O", 0.8473, 0.8262, 0.6833], ["O", 0.8561, 0.3477, 0.8241], ["O", 0.9325, 0.0198, 0.9096], ["Pr", 0.8425, 0.938, 0.8645], ["O", 0.0338, 0.8374, 0.7439], ["O", 0.8389, 0.6648, 0.6361], ["O", 0.1378, 0.2913, 0.9594], ["Ta", 0.6603, 0.0588, 0.7234], ["Ta", 0.3346, 0.9937, 0.9369], ["Ta", 0.7041, 0.5327, 0.9342], ["O", 0.4634, 0.7458, 0.9068], ["O", 0.0458, 0.5639, 0.6353], ["O", 0.3651, 0.495, 0.7654], ["O", 0.492, 0.0161, 0.7021]]}, "definitions": "The barrier for holes is the channel's valence edge less the insulator's, and that for electrons is the insulator's conduction edge less the channel's. By our own rule, the glass's valence edge passes over one filled level for every 20 anions, which in oxides usually puts it 0.2 to 0.7 eV under the highest, and with nitrogen can put it further. Its conduction edge passes over up to as many empty levels that are spread over fewer than ten atoms.", "run_times": ["r²SCAN and HSE06 on the channel's crystal in our DFT code (4 atoms): 11 s on 16 vCPUs (Intel Xeon).", "melt, quench and vibrations of the glass with PET-MAD, 6 runs (95 atoms): 2,023 to 2,176 s each on 4 vCPUs (AMD EPYC).", "r²SCAN relaxation of the glass in our DFT code, 6 runs (95 atoms): 211 to 457 s each on 16 vCPUs (Intel Xeon).", "levels of the glass in our DFT code, once with HSE06 and twice with dielectric-dependent PBE0, 6 runs (95 atoms): 240 to 368 s each on 16 vCPUs (AMD EPYC, Intel Xeon).", "melt and quench of the insulator on the channel with PET-MAD, 10 runs (278 atoms): 973 to 2,701 s each on 16 vCPUs (AMD EPYC).", "r²SCAN relaxation of the stack in our DFT code, 10 runs (368 atoms): 512 to 1,136 s each on 16 vCPUs (Intel Xeon)."]}